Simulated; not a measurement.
{"formula": "Ca3Cr2O8", "space_group": "C2", "property": "effective masses", "method": {"name": "r²SCAN+U without spin–orbit coupling or phonons, as the bare bands' conductivity masses, averaged over each edge's carriers at 300 K", "program": "The DFT code and BoltzTraP2 26.3.1"}, "notes": ["A carrier's mass is the harmonic mean over directions.", "The distance to the next band is the least at one k-point, among the states within 0.1 eV of the edge.", "A density-of-states mass is that of one band with both spins which would hold as many carriers.", "The moments are held in their order, which a real crystal may have lost at 300 K. Another order, even of nearly the same energy, can halve or double a heavy mass.", "These masses can depend strongly on the U, and with the same U two codes differed by a quarter in one of our tests. Real carriers in such a crystal may hop as small polarons, which are left out.", "Coordinates of k are in the reciprocal axes of the conventional cell.", "The remaining notes are on the crystal's structure and ground state.", "r²SCAN+U can choose the wrong magnetic order, or give one to a crystal that really has none.", "With a U, an order of the d orbitals can distort a crystal far more than it really does."], "caution": "Some of these results are doubtful; see the notes after them.", "structure": {"cell": {"a": 9.536, "b": 5.368, "c": 7.102, "beta": 116.85}, "sites": [["Ca", "2a", 0, 0, 0], ["Ca", "4c", 0.1988, 0.0576, 0.5973], ["Cr", "4c", 0.0971, 0.5557, 0.7893], ["O", "4c", 0.0063, 0.2774, 0.7061], ["O", "4c", 0.0418, 0.7818, 0.321], ["O", "4c", 0.1734, 0.6197, 0.0471], ["O", "4c", 0.2401, 0.5942, 0.7087]], "relaxed_in": "r²SCAN+U (U = 1 eV on Cr)", "starting_structure": "a guess, made by putting other elements into another crystal's structure, and relaxing or resizing it with learned potentials"}, "values": {"electron_mass_mₑ": 8.4, "electron_masses_by_direction_mₑ": {"along c": 5.3, "normal to the bc plane": 8.9, "along b": 18}, "electron_density_of_states_mass_mₑ": 9.3, "effective_density_of_conduction_states_at_300_K_per_cm3": 7.1e+20, "conduction_bottom_at": "near k = (0.26, 0, −0.46)", "distance_to_the_next_conduction_band_of_its_spin_eV": 0.01, "distance_to_the_conduction_bottom_of_the_other_spin_eV": 0.92, "hole_mass_mₑ": 8.6, "hole_masses_by_direction_mₑ": {"along a": 5.7, "along b": 7.9, "normal to the ab plane": 23}, "hole_density_of_states_mass_mₑ": 7.3, "effective_density_of_valence_states_at_300_K_per_cm3": 4.9e+20, "valence_top_at": "zone-boundary point k = (0.5, 0.5, 0)", "distance_to_the_next_valence_band_of_its_spin_eV": 0.1, "distance_to_the_valence_top_of_the_other_spin_eV": 2.12}, "ground_state": {"method": "r²SCAN+U", "program": "dft", "energy_above_hull_meV_per_atom": 52, "magnetic_order": "ferromagnetic"}, "notes_on_the_results": {"notes": ["HSE06 puts the conduction bottom at zone-boundary point k = (1, 0, −0.5), so the electrons' masses may differ from these.", "The gap of these bands, 0.52 eV, is well under HSE06's, 2.30, but HSE06 can overstate the gaps of such compounds, so either may be the nearer.", "The real crystal may be a metal, without these band edges.", "The remaining notes are on the crystal's structure and ground state.", "The crystal's relaxation began in space group R-3m with 13 atoms in the primitive cell, and didn't keep that symmetry.", "In our tests on oxides of tetravalent or pentavalent Cr, so narrow a gap in r²SCAN with a U was typically a quarter of HSE06's. So it may be several times too narrow, though the only one that we could set against measurement was too wide."], "on_the_method": {"known_error": "We have no test on magnets or on bands as narrow as its electrons' and holes', whose masses depend strongly on the functional and the U, and whose real carriers often hop as small polarons."}}, "run_times": {"this_property": ["r²SCAN+U single point with band energies, 6 runs (13 atoms, 240 k-points, spin-polarised): from 19 s (bands at 7 k-points) to 71 s (bands at 320 k-points) on 16 vCPUs (AMD EPYC), summing to 4.2 min.", "BoltzTraP2, band interpolation and Boltzmann transport (13 atoms, 4 bands, 352 irreducible k-points): 6 s on 4 vCPUs (Intel Xeon).", "Together these used 67 vCPU-minutes."]}}